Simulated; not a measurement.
{"formula": "Mg2TiTa2N6", "space_group": "C2/m", "property": "band gap", "method": {"name": "HSE06, without phonons or spin–orbit coupling, but for the values that name the coupling", "program": "dft", "known_error": "In our tests on 150 semiconductors to which it gave 1 to 4 eV, HSE06 missed the measured gap by 0.3 eV on average, and was up to about 1 eV too narrow in ionic ones."}, "notes": ["HSE06's band edges were sought on its k-mesh, at points where the ground state's bands lie at or near their edges, and where its own levels pointed to a narrower gap. So a place that symmetry doesn't fix is usually taken from those bands, and is only rough.", "The change that spin–orbit coupling makes to the gap is from HSE06 made self-consistent with it.", "In our tests on 16 gaps under 4 eV, HSE06 with the coupling was 0.2 eV narrower than measured on average, and it can be 1 eV narrower in an ionic crystal.", "Coordinates of k are in the reciprocal axes of the conventional cell."], "structure": {"cell": {"a": 5.28, "b": 9.208, "c": 5.334, "beta": 108.17}, "sites": [["Mg", "4g", 0, 0.1656, 0], ["Ti", "2c", 0, 0, 0.5], ["Ta", "4h", 0, 0.3355, 0.5], ["N", "4i", 0.2496, 0, 0.2834], ["N", "8j", 0.2324, 0.1732, 0.7223]], "relaxed_in": "r²SCAN", "starting_structure": "a calculated one from the Alexandria database"}, "values": {"band_gap_eV": 1.7, "gap_type": "indirect", "valence_top_at": "Γ", "conduction_bottom_at": "zone-boundary point k = (0, 1, 0)", "least_direct_gap_eV": 2.23, "least_direct_gap_at": "near k = (0, 0.89, 0)", "band_gap_with_spin_orbit_eV": 1.65, "least_direct_gap_with_spin_orbit_eV": 2.24}, "ground_state": {"method": "r²SCAN", "program": "dft", "energy_above_hull_meV_per_atom": 79, "band_gap_eV": 1.08, "band_gap_with_spin_orbit_eV": 1.05, "magnetic_order": "none"}, "run_times": {"this_property": ["HSE06 single point with band energies, 2 runs (11 atoms): 7 s (30 k-points, bands at 2 k-points) and 19 s (5×5×5 k-mesh, bands at 7 k-points) on 16 vCPUs (AMD EPYC).", "HSE06+SOC single point with band energies (11 atoms, 30 k-points, bands at 2 k-points): 40 s on 16 vCPUs (AMD EPYC).", "Together these used 18 vCPU-minutes."]}}